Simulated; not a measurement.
{"material": "amorphous Si₀.₉Zr₀.₁O₂ on monolayer WS₂", "family": "amorphous insulators on monolayer channels", "design": {"channel": "WS2", "host": "Si", "guest": "Zr", "share": 0.1, "nitrogen": 0}, "what": "one cell of amorphous Si₀.₉Zr₀.₁O₂", "formula": "Zr4O76Si34", "method": "Quenched from the melt with the learned potential PET-MAD, which also gave the vibrations, and relaxed with its cell in r²SCAN (our DFT code). The gap with vibrations is from one snapshot, so its difference from the gap at rest is noisy. A gap is at Γ. It passes over one filled level for every 20 anions, and up to as many empty ones that are spread over fewer than ten atoms. The optical permittivity is from r²SCAN in VASP.", "check_against_measurements": {"summary": "This method failed its check, against 20 barriers for holes by photoemission on MoS₂ and WS₂ of one or more layers. A change of insulator was 1.31 eV off (root mean square), where 0.5 was allowed and predicting no change gives 1.28. The values were 1.0 eV off, and the worst, one each of TiO₂ and ZnO, 2.5 eV. Three changes of channel on silica were 0.95 eV off, against 0.57. Six conduction edges by internal photoemission were from 0.4 eV too low to 1.4 eV too high. These figures are from before hydrogen was tethered to the anions in the melt. The channel's gap, which the barrier for electrons subtracts, is unchecked, as are the density, the permittivity and the bonds.", "properties": {}}, "caveats": ["By our own rule, a cell is partly crystallised if its cations' strongest Bragg peak is over half a perfect crystal's. Glassy ones have 0.15 to 0.4 of it, and some lie between.", "The hybrid's gaps of these glasses can miss those of real films by about 2 eV either way. Silica's is 9.9 eV against a measured 8.9 (Afanas'ev and Stesmans, 2000)."], "quench_ps": 13.8, "partly_crystallised": false, "density_g_cm3": 2.573, "optical_permittivity_zz": 2.307, "gap_ev": {"r2scan": 5.927, "hse06": 7.139, "dielectric_dependent_pbe0": 9.867, "dielectric_dependent_pbe0_with_vibrations": 9.49}, "cations": {"Si": {"anions_around": 4.0, "median_bond_angstrom": 1.62}, "Zr": {"anions_around": 5.75, "median_bond_angstrom": 2.026}}, "largest_force_left_ev_angstrom": 0.066, "structure_from_learned_potential": {"lattice_angstrom": [[11.807, 0.0, 0.0], [0.0, 11.807, 0.0], [0.0, 0.0, 11.807]], "sites_fractional": [["Zr", 0.2216, 0.6249, 0.8734], ["Si", 0.5639, 0.9231, 0.9609], ["Si", 0.0966, 0.3914, 0.1518], ["Si", 0.1668, 0.4542, 0.6103], ["Si", 0.654, 0.7039, 0.0257], ["O", 0.3024, 0.4391, 0.6145], ["O", 0.9018, 0.1876, 0.4611], ["O", 0.257, 0.0045, 0.5693], ["Si", 0.0015, 0.5733, 0.032], ["O", 0.4401, 0.934, 0.9119], ["O", 0.6554, 0.4693, 0.3619], ["O", 0.0893, 0.2791, 0.868], ["Si", 0.6707, 0.3716, 0.2663], ["O", 0.0619, 0.0269, 0.4608], ["O", 0.7722, 0.291, 0.3119], ["O", 0.2179, 0.4597, 0.8465], ["O", 0.3613, 0.6095, 0.9544], ["O", 0.9398, 0.9081, 0.0476], ["O", 0.5482, 0.3121, 0.2585], ["Si", 0.9888, 0.8329, 0.8247], ["O", 0.0295, 0.9639, 0.8535], ["Si", 0.8039, 0.5205, 0.8973], ["Si", 0.7819, 0.6084, 0.6528], ["Si", 0.6401, 0.8716, 0.1924], ["O", 0.7178, 0.1958, 0.791], ["O", 0.855, 0.8194, 0.8325], ["O", 0.6275, 0.8025, 0.9253], ["O", 0.9546, 0.6834, 0.1013], ["O", 0.1467, 0.4711, 0.2493], ["Si", 0.4068, 0.246, 0.7967], ["O", 0.854, 0.9731, 0.4243], ["Si", 0.1919, 0.9853, 0.4491], ["Si", 0.6502, 0.4403, 0.4974], ["O", 0.5434, 0.8564, 0.7101], ["O", 0.1357, 0.5897, 0.013], ["O", 0.7228, 0.3247, 0.5232], ["O", 0.4496, 0.9896, 0.3457], ["Zr", 0.7092, 0.8701, 0.7469], ["O", 0.6916, 0.1239, 0.426], ["Zr", 0.392, 0.3388, 0.2221], ["O", 0.7355, 0.7355, 0.6548], ["Si", 0.0203, 0.7974, 0.0613], ["O", 0.7936, 0.3904, 0.939], ["Si", 0.6345, 0.1581, 0.8921], ["Si", 0.0374, 0.6687, 0.6264], ["O", 0.7144, 0.7767, 0.1258], ["O", 0.0298, 0.1038, 0.0524], ["O", 0.334, 0.7176, 0.1458], ["O", 0.0449, 0.7769, 0.7122], ["Si", 0.215, 0.4946, 0.3664], ["Si", 0.263, 0.8321, 0.1171], ["O", 0.5052, 0.1813, 0.8635], ["O", 0.9864, 0.4554, 0.1007], ["O", 0.6436, 0.0168, 0.8987], ["O", 0.2429, 0.0633, 0.3504], ["O", 0.8633, 0.0859, 0.9066], ["Si", 0.8327, 0.1207, 0.7742], ["O", 0.7126, 0.9676, 0.257], ["O", 0.3153, 0.9443, 0.1737], ["O", 0.7969, 0.0108, 0.701], ["O", 0.7104, 0.402, 0.1389], ["O", 0.7112, 0.5444, 0.557], ["O", 0.4611, 0.584, 0.6808], ["O", 0.1372, 0.4643, 0.4765], ["O", 0.2053, 0.8545, 0.4086], ["O", 0.3218, 0.4079, 0.3563], ["O", 0.8643, 0.2383, 0.1025], ["O", 0.2654, 0.983, 0.7918], ["Si", 0.5158, 0.8774, 0.395], ["Si", 0.0608, 0.2437, 0.7372], ["Si", 0.2551, 0.0721, 0.6885], ["O", 0.9158, 0.6091, 0.625], ["O", 0.2426, 0.6295, 0.3751], ["O", 0.1274, 0.5729, 0.6778], ["O", 0.5573, 0.8096, 0.2815], ["O", 0.0715, 0.705, 0.5002], ["O", 0.0597, 0.2709, 0.2031], ["Si", 0.2041, 0.7286, 0.4644], ["Si", 0.2013, 0.3439, 0.917], ["Si", 0.4061, 0.6149, 0.0841], ["Zr", 0.4314, 0.7464, 0.6427], ["O", 0.137, 0.138, 0.6982], ["O", 0.2737, 0.7237, 0.5797], ["O", 0.7644, 0.5363, 0.7688], ["O", 0.3226, 0.768, 0.7918], ["O", 0.6667, 0.2211, 0.0089], ["O", 0.4539, 0.7962, 0.4811], ["O", 0.1275, 0.8203, 0.1435], ["O", 0.2574, 0.8461, 0.9793], ["O", 0.5211, 0.4237, 0.5411], ["O", 0.4009, 0.4904, 0.1406], ["Si", 0.9665, 0.018, 0.9655], ["Si", 0.436, 0.4545, 0.6455], ["Si", 0.9733, 0.1753, 0.1572], ["Si", 0.7741, 0.2327, 0.4359], ["O", 0.3693, 0.1673, 0.2101], ["O", 0.5369, 0.6574, 0.0749], ["O", 0.9355, 0.558, 0.9122], ["O", 0.9531, 0.0927, 0.2649], ["O", 0.1924, 0.3607, 0.0549], ["O", 0.4573, 0.3625, 0.7461], ["O", 0.0563, 0.7652, 0.927], ["Si", 0.3491, 0.0434, 0.2652], ["Si", 0.9483, 0.0707, 0.4017], ["O", 0.9306, 0.2033, 0.7257], ["O", 0.6327, 0.9179, 0.4589], ["Si", 0.3227, 0.8842, 0.8653], ["O", 0.3572, 0.1644, 0.6974], ["Si", 0.7631, 0.3123, 0.0479], ["Si", 0.7229, 0.995, 0.3925], ["O", 0.311, 0.2659, 0.8932], ["O", 0.7285, 0.6043, 0.9754], ["O", 0.5649, 0.9361, 0.0956], ["O", 0.0913, 0.3512, 0.6581]]}, "structure_after_r2scan": {"lattice_angstrom": [[11.957, 0.105, -0.101], [0.105, 11.542, -0.035], [-0.101, -0.035, 11.861]], "sites_fractional": [["Zr", 0.2113, 0.6307, 0.8771], ["Si", 0.5657, 0.9229, 0.9628], ["Si", 0.1009, 0.3834, 0.1548], ["Si", 0.1666, 0.4537, 0.6083], ["Si", 0.6523, 0.6957, 0.0207], ["O", 0.3012, 0.4422, 0.6202], ["O", 0.9014, 0.1859, 0.4602], ["O", 0.2596, 0.0008, 0.5723], ["Si", 0.0058, 0.5736, 0.0407], ["O", 0.441, 0.9313, 0.9179], ["O", 0.6473, 0.4706, 0.3638], ["O", 0.0869, 0.2727, 0.8618], ["Si", 0.67, 0.3743, 0.2656], ["O", 0.0662, 0.0288, 0.4603], ["O", 0.7723, 0.2938, 0.313], ["O", 0.2002, 0.4634, 0.8475], ["O", 0.3527, 0.6071, 0.9519], ["O", 0.9389, 0.9128, 0.0428], ["O", 0.5522, 0.3097, 0.2521], ["Si", 0.9853, 0.8363, 0.8227], ["O", 0.0275, 0.9688, 0.8515], ["Si", 0.8129, 0.5145, 0.8965], ["Si", 0.7851, 0.6046, 0.6512], ["Si", 0.6412, 0.8615, 0.1938], ["O", 0.7112, 0.2017, 0.7907], ["O", 0.8543, 0.8237, 0.8351], ["O", 0.6294, 0.8005, 0.9247], ["O", 0.9563, 0.6894, 0.1024], ["O", 0.1715, 0.4526, 0.2481], ["Si", 0.4033, 0.25, 0.7966], ["O", 0.8601, 0.9653, 0.4272], ["Si", 0.1955, 0.9884, 0.4504], ["Si", 0.6444, 0.4387, 0.4984], ["O", 0.5417, 0.8619, 0.7121], ["O", 0.1373, 0.5929, 0.0218], ["O", 0.7181, 0.3201, 0.5223], ["O", 0.4539, 0.9911, 0.3476], ["Zr", 0.7058, 0.8732, 0.7502], ["O", 0.6965, 0.1184, 0.4193], ["Zr", 0.3951, 0.343, 0.2294], ["O", 0.7337, 0.7324, 0.6644], ["Si", 0.0218, 0.8016, 0.0591], ["O", 0.8018, 0.3839, 0.9425], ["Si", 0.6312, 0.1617, 0.8907], ["Si", 0.0326, 0.6726, 0.6188], ["O", 0.7106, 0.7609, 0.1272], ["O", 0.0293, 0.1073, 0.052], ["O", 0.3376, 0.7209, 0.1422], ["O", 0.0367, 0.7801, 0.7088], ["Si", 0.2253, 0.4905, 0.3695], ["Si", 0.2626, 0.8369, 0.1166], ["O", 0.5016, 0.1807, 0.8624], ["O", 0.9917, 0.4592, 0.1164], ["O", 0.6428, 0.0172, 0.8994], ["O", 0.2492, 0.0705, 0.3581], ["O", 0.862, 0.0949, 0.9041], ["Si", 0.8276, 0.1278, 0.7722], ["O", 0.7199, 0.9526, 0.2588], ["O", 0.3133, 0.9484, 0.1785], ["O", 0.7918, 0.0144, 0.7006], ["O", 0.7108, 0.4067, 0.14], ["O", 0.706, 0.5426, 0.5606], ["O", 0.4628, 0.5881, 0.6799], ["O", 0.1434, 0.459, 0.4729], ["O", 0.2083, 0.8567, 0.4048], ["O", 0.3403, 0.4137, 0.3703], ["O", 0.8601, 0.2339, 0.1099], ["O", 0.2686, 0.9935, 0.7971], ["Si", 0.52, 0.8749, 0.3959], ["Si", 0.0551, 0.2424, 0.7308], ["Si", 0.2522, 0.0753, 0.6882], ["O", 0.9128, 0.6132, 0.6088], ["O", 0.2396, 0.6298, 0.3725], ["O", 0.1223, 0.5753, 0.671], ["O", 0.557, 0.8042, 0.2817], ["O", 0.0716, 0.7122, 0.4964], ["O", 0.0589, 0.2654, 0.209], ["Si", 0.203, 0.7302, 0.4628], ["Si", 0.1938, 0.3422, 0.9136], ["Si", 0.4047, 0.6141, 0.0785], ["Zr", 0.4281, 0.7525, 0.6439], ["O", 0.1294, 0.1332, 0.6899], ["O", 0.2738, 0.7233, 0.5773], ["O", 0.7858, 0.5258, 0.7645], ["O", 0.3192, 0.7718, 0.7924], ["O", 0.6646, 0.2243, 0.0082], ["O", 0.4569, 0.7974, 0.483], ["O", 0.129, 0.8251, 0.1404], ["O", 0.2554, 0.8542, 0.9797], ["O", 0.5181, 0.4215, 0.5426], ["O", 0.4001, 0.49, 0.1394], ["Si", 0.9652, 0.0245, 0.9622], ["Si", 0.4351, 0.4564, 0.6457], ["Si", 0.972, 0.1714, 0.1608], ["Si", 0.7741, 0.2305, 0.4339], ["O", 0.3685, 0.1708, 0.214], ["O", 0.5344, 0.6502, 0.0619], ["O", 0.9407, 0.5533, 0.921], ["O", 0.9529, 0.0847, 0.2654], ["O", 0.1827, 0.3517, 0.05], ["O", 0.4579, 0.3661, 0.7486], ["O", 0.0567, 0.7662, 0.9241], ["Si", 0.3507, 0.0462, 0.2712], ["Si", 0.9497, 0.0663, 0.4021], ["O", 0.9244, 0.2081, 0.721], ["O", 0.6389, 0.9105, 0.4579], ["Si", 0.3229, 0.8886, 0.8683], ["O", 0.3486, 0.173, 0.6951], ["Si", 0.7625, 0.3118, 0.0511], ["Si", 0.7295, 0.9851, 0.3925], ["O", 0.3094, 0.2723, 0.8911], ["O", 0.7284, 0.5983, 0.9652], ["O", 0.5707, 0.9342, 0.0972], ["O", 0.0902, 0.3509, 0.654]]}, "run_times": ["r²SCAN and HSE06 on the channel in our DFT code, 2 runs (3 to 12 atoms): 22 to 28 s each on 16 vCPUs (AMD EPYC, Intel Xeon).", "melt, quench and vibrations of the glass with PET-MAD, 6 runs (114 atoms): 2,374 to 2,482 s each on 4 vCPUs (AMD EPYC).", "r²SCAN relaxation of the glass in our DFT code, 6 runs (114 atoms): 124 to 277 s each on 16 vCPUs (AMD EPYC, Intel Xeon).", "levels of the glass in our DFT code, once with HSE06 and twice with dielectric-dependent PBE0, 6 runs (114 atoms): 188 to 464 s each on 16 vCPUs (AMD EPYC, Intel Xeon).", "melt and quench of the film with PET-MAD, 16 runs (135 atoms): 1,825 to 2,632 s each on 4 vCPUs (AMD EPYC).", "relaxation of the sheet on the film with PET-MAD and D3, 16 runs (171 atoms): 343 to 940 s each on 4 vCPUs (AMD EPYC).", "r²SCAN+rVV10 relaxation of the stack in our DFT code, 16 runs (171 atoms): 66 to 147 s each on 16 vCPUs (AMD EPYC, Intel Xeon)."]}